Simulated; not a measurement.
{"formula": "Ba2CaS3", "space_group": "P-3m1", "property": "refractive index and optical absorption", "method": {"name": "r²SCAN+rVV10 by independent particles, moved to HSE06's gap, without excitons, local fields, phonons or spin–orbit coupling", "program": "dft", "known_error": "In our tests on 54 crystals with direct gaps over 1.2 eV, it missed the refractive index measured below the gap by 3% on average, while Abbe numbers were about a quarter too high, and absorption near the edge was often only half the measured."}, "notes": ["The onsets share the error of HSE06's gap. In our tests on 150 semiconductors to which it gave 1 to 4 eV, HSE06 missed the measured gap by 0.3 eV on average, and was up to about 1 eV too narrow in ionic ones.", "The remaining notes are on the crystal's structure and ground state.", "The gap in r²SCAN+rVV10 is typically 20 to 30% too narrow, by our tests."], "structure": {"cell": {"a": 4.341, "c": 10.723}, "sites": [["Ba", "2d", "1/3", "2/3", 0.3216], ["Ca", "1a", 0, 0, 0], ["S", "1b", 0, 0, 0.5], ["S", "2d", "1/3", "2/3", 0.8567]], "relaxed_in": "r²SCAN+rVV10", "starting_structure": "a calculated one from the Open Quantum Materials Database"}, "values": {"refractive_index_at_long_wavelengths": 2.13, "electronic_permittivity": 4.53, "refractive_index_at_589_nm": 2.22, "refractive_index_at_589_nm_by_polarisation": {"across c": 2.22, "along c": 2.23}, "birefringence_at_long_wavelengths": 0.01, "birefringence_at_589_nm": 0.015, "abbe_number": 15, "onset_of_direct_absorption_at_1_per_μm_eV": 3.39, "onset_above_band_gap_eV": 0.37, "onset_of_direct_absorption_at_10_per_μm_eV": 3.58, "direct_absorption_at_589_nm_per_μm": 0, "efficiency_of_an_ideal_solar_cell_0.5_μm_thick_by_direct_absorption_percent": 1.5}, "ground_state": {"method": "r²SCAN+rVV10", "program": "dft", "energy_above_hull_meV_per_atom": 46, "magnetic_order": "none"}, "notes_on_the_results": {"notes": ["Every transition is moved up by 0.65 eV, which makes the least direct gap 3.39 eV, as in HSE06. The band gap in HSE06 is 3.02 eV, and without phonons nothing is absorbed between the two.", "The transition across r²SCAN+rVV10's least direct gap, at M, is allowed: its Kane energy 2|p|²/m is 1.39 eV, as a mean over polarisations (0.65 across c and 2.9 along c). Another strong transition lies only 0.07 eV higher, and isn't counted.", "The polarisations' onsets lie close together: their spread, from where one reaches 1 per μm to where all do, is 0.02 eV.", "Up to 10 eV, the mean ε₂, smoothed by 0.1 eV, has a peak of 7.6 at 7.4 eV.", "Sunlight (AM1.5G) offers 1.7 mA/cm² above the band gap of 3.02 eV, of which a film 500 nm thick on a mirror, with no reflection at its front, absorbs 0.6 by direct transitions. With only the radiative loss of a perfect absorber with that gap, a film's efficiency would be 1.5%. With so indirect a gap a real film also absorbs with a phonon's help, as silicon does, and could be far more efficient."]}, "run_times": {"this_property": ["HSE06 single point with band energies (6 atoms, 81 k-points, bands at 3 k-points): 13 s on 16 vCPUs (AMD EPYC).", "r²SCAN+rVV10 single point with independent-particle optics, 2 runs (6 atoms, 144 k-points): 16 s (1 k-point for the optics, 29 empty bands) and 2.0 min (47 empty bands, k·p interpolation between the k-points) on 4 vCPUs (AMD EPYC).", "Together these used 12 vCPU-minutes."]}}